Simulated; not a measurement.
{"material": "amorphous Ge₃₆Sb₂₈Se₃₆", "family": "infrared chalcogenide glasses", "design": {"base": "Se", "second": "Ge", "second_percent": 36, "third": "Sb", "third_percent": 28, "fourth": null, "fourth_percent": 0}, "nominal_atomic_percent": {"Ge": 36.0, "Sb": 28.0, "Se": 36.0}, "method": "One cell of this glass, which learned potentials quenched from the melt and DFT then relaxed. One cell's values scatter about the glass's. The melts were cooled under a load, which was chosen to bring six trial glasses near their measured densities. So fast a quench leaves more disorder than a real glass has, and the composition may really crystallise or unmix. VASP then calculated the cells in r²SCAN+rVV10 at one k-point, without spin. A cell counts as relaxed if no force is over 0.15 eV/Å. A learned potential proposes how the ions follow a strain or a field, and directions in which it slides are pinned. That can leave one cell's modulus a fifth too high. The moduli are Voigt's averages, an upper bound. Neighbours are counted within 0.4 Å of the sum of their covalent radii but not across four-membered rings, and their means are over the atoms. The mean bond length averages each kind of bond's median. The formation energy is from the elements' crystals and molecules, whose runs had their own cutoff and k-meshes, with no correction. The electrons' responses are plain r²SCAN's. The spectrum is of independent electrons on a finer mesh, with the empty bands raised by HSE06's shift. Tauc's line is fitted where α is 100,000 to 400,000 per cm. The index is at 1550 nm, from that spectrum alone. The index leaves out the defects' absorption, below the Tauc gap or under 0.25 eV in r²SCAN. A nearly gapless cell's index can be a fifth from the others'.", "check_against_measurements": {"summary": "Against measurements on chalcogenide films and glasses, this method's mean error, and its root-mean-square error in a change, were: density 3% low and 4% (32 cases, and 1 with no value); Young's modulus 14% low and 20% (32 cases); index 7% high and 11% (18 cases); dielectric constant κ 4% high and 24% (8 cases, and 2 with no value); Tauc gap 22% low and 29% (27 cases). Over amorphous materials of all sorts, they were 1% high and 2% for 50 bond lengths, and 1% high and 13% for 53 coordination numbers. Between like materials the Tauc gap did no better than predicting no change. There were too few cases to judge dielectric constant κ. No formation energy or thermal conductivity was compared.", "properties": {"density": {"bar": "met", "least_change_taken_as_resolved": "10%"}, "Young's modulus": {"bar": "missed, with an error in a change of 20%, against a bar of 13% and 44% for predicting no change", "least_change_taken_as_resolved": "22%"}, "refractive index": {"bar": "missed, with an error in a change of 11%, against a bar of 3.5% and 22% for predicting no change", "least_change_taken_as_resolved": "13%"}, "mean bond length": {"bar": "missed, with an error in a change of 2.7% among films, against a bar of 2% and 22% for predicting no change", "least_change_taken_as_resolved": "4%"}, "mean coordination number": {"bar": "missed, with an error in a change of 13% (15% among films), against a bar of 10% and 69% for predicting no change", "least_change_taken_as_resolved": "17%"}}, "failed": {"Tauc gap, between like materials": "an error in a change of 29%, against a bar of 9% and 24% for predicting no change"}}, "atoms_in_the_cell": {"Ge": 36, "Sb": 28, "Se": 36}, "density_g_per_cm3": 5.286, "youngs_modulus_gpa": 36.216, "mean_coordination": 3.04, "mean_bond_length_angstrom": 2.583, "formation_energy_ev_per_atom": -0.033, "refractive_index": 4.496, "tauc_gap_ev": 0.393, "bulk_modulus_gpa": 24.482, "shear_modulus_gpa": 14.446, "hse06_gap_between_levels_at_gamma_ev": 0.549, "failures": ["It gave no response to a field. Its gap in r²SCAN is under 0.25 eV, which is too narrow for a finite field."], "structure_from_the_learned_potential": {"cubic_cell_side_angstrom": 14.077, "positions_angstrom": {"Ge": [[9.532, 14.026, 2.536], [10.155, 11.185, 14.034], [10.53, 1.468, 12.849], [10.203, 7.896, 5.244], [11.676, 9.154, 11.465], [3.708, 11.76, 13.518], [13.015, 13.786, 0.819], [11.48, 6.392, 3.704], [11.182, 0.697, 8.251], [6.054, 3.706, 10.485], [5.797, 5.642, 12.086], [6.673, 13.506, 7.068], [13.08, 7.824, 0.737], [1.005, 7.887, 7.54], [1.682, 13.08, 2.59], [5.111, 4.819, 1.729], [3.829, 6.662, 2.75], [4.625, 9.078, 8.419], [8.86, 5.229, 13.936], [4.092, 6.573, 5.209], [8.311, 1.998, 2.036], [0.7, 12.01, 5.507], [13.419, 5.536, 10.58], [7.809, 9.949, 6.863], [10.637, 13.597, 0.321], [3.203, 9.708, 10.412], [4.21, 4.317, 13.463], [11.738, 5.918, 8.694], [2.819, 4.578, 5.758], [13.571, 2.054, 3.961], [6.878, 8.32, 0.885], [1.714, 4.637, 10.875], [0.904, 8.984, 9.773], [9.015, 0.935, 10.998], [6.814, 11.804, 11.596], [4.653, 8.847, 1.881]], "Sb": [[7.512, 5.993, 2.013], [11.172, 8.475, 7.727], [14.042, 6.953, 4.259], [7.561, 8.239, 4.846], [8.846, 10.026, 2.024], [9.391, 1.494, 6.332], [3.549, 0.936, 7.199], [1.382, 5.755, 2.096], [0.308, 13.01, 9.108], [3.143, 8.852, 6.222], [5.0, 10.424, 4.015], [1.129, 5.205, 7.731], [2.617, 9.437, 0.209], [10.387, 3.27, 0.788], [9.817, 4.422, 6.179], [2.576, 0.025, 0.22], [10.98, 10.171, 4.086], [7.082, 8.07, 12.264], [5.123, 2.614, 3.305], [6.517, 5.949, 6.141], [9.222, 5.216, 9.147], [12.982, 2.165, 11.995], [9.324, 11.89, 5.805], [8.136, 2.605, 9.102], [4.418, 2.043, 11.888], [7.618, 12.28, 3.429], [6.362, 7.058, 8.853], [1.953, 3.398, 3.536]], "Se": [[11.087, 4.067, 3.67], [7.287, 0.049, 12.312], [7.297, 3.747, 12.767], [13.789, 1.868, 1.484], [3.858, 8.317, 12.24], [8.439, 8.657, 8.801], [13.532, 12.194, 2.466], [5.946, 11.051, 7.834], [1.938, 5.039, 13.217], [2.121, 11.925, 7.61], [12.342, 10.098, 13.663], [0.447, 13.239, 13.094], [4.992, 13.875, 5.331], [12.696, 13.212, 7.158], [3.016, 6.058, 9.43], [12.667, 2.234, 9.381], [3.367, 11.989, 11.12], [6.143, 1.287, 1.25], [6.034, 11.56, 13.964], [10.118, 13.27, 9.765], [4.559, 3.343, 6.829], [13.37, 9.084, 6.363], [2.451, 11.03, 3.616], [9.471, 6.944, 12.389], [13.276, 10.667, 9.893], [9.159, 10.709, 11.964], [2.279, 2.371, 10.389], [11.045, 0.479, 4.326], [5.366, 0.393, 8.948], [12.168, 4.646, 12.386], [14.018, 7.691, 11.594], [1.441, 0.274, 4.627], [12.394, 4.693, 6.766], [10.814, 7.173, 1.553], [13.846, 9.022, 2.754], [7.675, 3.028, 4.084]]}}, "structure_relaxed_by_dft": {"cubic_cell_side_angstrom": 14.07, "positions_angstrom": {"Ge": [[9.479, 13.886, 2.469], [10.193, 11.197, 0.02], [10.475, 1.455, 12.682], [10.26, 7.924, 5.333], [11.13, 8.979, 11.57], [3.72, 11.752, 13.544], [13.022, 13.898, 0.828], [11.613, 6.52, 3.745], [11.251, 0.659, 8.1], [6.005, 3.677, 10.474], [5.874, 5.604, 12.127], [6.563, 13.427, 7.1], [13.122, 7.895, 0.79], [0.998, 7.84, 7.614], [1.749, 13.241, 2.697], [5.114, 4.787, 1.753], [3.766, 6.611, 2.726], [4.558, 8.958, 8.376], [8.95, 5.211, 13.982], [4.072, 6.516, 5.175], [8.224, 1.857, 1.918], [0.821, 12.044, 5.521], [13.507, 5.519, 10.535], [7.729, 9.969, 6.864], [10.652, 13.617, 0.249], [3.212, 9.639, 10.417], [4.235, 4.311, 13.498], [11.772, 5.878, 8.697], [2.758, 4.526, 5.742], [13.271, 2.42, 3.909], [6.883, 8.314, 0.95], [1.774, 4.566, 10.921], [0.872, 8.999, 9.838], [8.948, 0.884, 10.83], [6.688, 11.7, 11.557], [4.619, 8.767, 1.87]], "Sb": [[7.532, 5.966, 2.036], [11.201, 8.473, 7.844], [0.089, 7.167, 4.261], [7.591, 8.202, 4.854], [8.879, 10.065, 2.125], [9.429, 1.465, 6.172], [3.432, 0.918, 7.234], [1.321, 5.754, 2.093], [0.307, 12.943, 9.038], [3.092, 8.779, 6.135], [5.08, 10.292, 4.034], [1.151, 5.081, 7.803], [2.587, 9.425, 0.214], [10.367, 3.108, 0.724], [9.786, 4.476, 6.199], [2.605, 0.075, 0.225], [10.993, 10.315, 4.208], [7.06, 8.086, 12.313], [5.131, 2.55, 3.349], [6.523, 5.912, 6.102], [9.245, 5.096, 9.076], [12.947, 2.101, 11.857], [9.194, 11.949, 5.791], [7.943, 2.55, 8.959], [4.462, 2.013, 12.007], [7.423, 12.287, 3.42], [6.399, 6.978, 8.814], [1.863, 3.361, 3.483]], "Se": [[11.284, 4.188, 3.515], [7.296, 13.997, 12.235], [7.419, 3.732, 12.707], [13.708, 2.04, 1.395], [3.886, 8.28, 12.294], [8.393, 8.675, 8.802], [13.553, 12.397, 2.557], [5.865, 11.004, 7.937], [1.952, 4.995, 13.269], [2.218, 11.893, 7.63], [12.272, 10.01, 13.562], [0.474, 13.228, 13.134], [4.866, 13.799, 5.402], [12.697, 13.08, 7.047], [3.105, 5.933, 9.41], [12.633, 2.273, 9.225], [3.477, 11.939, 11.123], [5.992, 1.2, 1.235], [6.048, 11.521, 13.984], [10.142, 13.243, 9.634], [4.55, 3.26, 6.756], [13.357, 9.143, 6.466], [2.575, 11.144, 3.597], [9.491, 6.918, 12.323], [13.372, 10.775, 10.122], [9.238, 10.774, 11.955], [2.337, 2.271, 10.476], [11.057, 0.599, 4.154], [5.359, 0.418, 8.956], [12.171, 4.576, 12.282], [13.959, 7.664, 11.584], [1.447, 0.386, 4.74], [12.382, 4.838, 6.611], [10.813, 7.326, 1.613], [13.938, 9.207, 2.724], [7.71, 2.977, 3.976]]}}, "run_times": ["melt and quench on a learned NEP in LAMMPS, and an anneal on PET-MAD-S 1.6, 6 runs (100 atoms): 1,211 to 1,257 s each on 4 vCPUs (AMD EPYC).", "r²SCAN+rVV10 relaxation in VASP, 6 runs (100 atoms): 435 to 1,268 s each on 16 vCPUs (AMD EPYC, Intel Xeon).", "r²SCAN response to a field in VASP, 3 runs (100 atoms): 2,623 to 3,209 s each on 16 vCPUs (AMD EPYC, Intel Xeon).", "r²SCAN+rVV10 elastic constants in VASP, 5 runs (100 atoms): 628 to 891 s each on 16 vCPUs (AMD EPYC).", "HSE06 levels in VASP, 4 runs (100 atoms): 99 to 240 s each on 16 vCPUs (AMD EPYC, Intel Xeon).", "r²SCAN optical spectrum in VASP, 4 runs (100 atoms): 423 to 881 s each on 16 vCPUs (AMD EPYC, Intel Xeon).", "r²SCAN response to a field in VASP, with no result: 192 s on 16 vCPUs (AMD EPYC).", "r²SCAN+rVV10 force constants in VASP, 2 runs (100 atoms): 438 to 889 s each on 16 vCPUs (AMD EPYC).", "r²SCAN+rVV10 elastic constants in VASP, with no result: 1,070 s on 16 vCPUs (AMD EPYC)."]}